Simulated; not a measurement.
{"formula": "Fr4PoSe", "space_group": "P4/mmm", "property": "refractive index and optical absorption", "method": {"name": "r²SCAN with spin–orbit coupling, by independent particles, with the shift that would give HSE06's gap without the coupling, and without excitons, local fields or phonons", "program": "dft", "known_error": "In our tests it missed 15 measured gaps of compounds of Tl, Pb or Bi by 0.4 eV on average, mostly too low, and eight refractive indices were 4% too high."}, "notes": ["Each transition is smeared by 0.1 eV, which limits how well an onset is placed.", "The remaining notes are on the crystal's structure and ground state.", "Nearly all the compounds of Fr and Po from which the hull is built are copies of like elements' compounds, so a missing competing phase is likelier than usual.", "Without spin–orbit coupling, the gap in r²SCAN+rVV10 of a compound of Pb, Bi or Po can be far wider than the real one, as it is in PbTe and Bi₂Te₃.", "With spin–orbit coupling a gap in r²SCAN+rVV10 is usually too narrow, so it needn't be nearer the real one than the gap without."], "caution": "Some of these results are doubtful; see the notes after them.", "values": {"refractive_index_at_long_wavelengths": 2.06, "electronic_permittivity": 4.24, "refractive_index_at_589_nm": 2.33, "refractive_index_at_589_nm_by_polarisation": {"across c": 2.31, "along c": 2.37}, "birefringence_at_long_wavelengths": 0.017, "birefringence_at_589_nm": 0.065, "abbe_number": null, "onset_of_direct_absorption_at_1_per_μm_eV": 1.82, "onset_above_band_gap_eV": 0.33, "onset_of_direct_absorption_at_10_per_μm_eV": 2.73, "direct_absorption_at_589_nm_per_μm": 2.2, "efficiency_of_an_ideal_solar_cell_0.5_μm_thick_by_direct_absorption_percent": 23.2}, "structure": {"cell": {"a": 6.203, "c": 8.954}, "sites": [["Fr", "4i", 0, 0.5, 0.2672], ["Po", "1a", 0, 0, 0], ["Se", "1d", 0.5, 0.5, 0.5]], "relaxed_in": "r²SCAN+rVV10", "starting_structure": "a guess, made by putting other elements into another crystal's structure, with its cell estimated from like compounds, by learned potentials and a fit to DFT's volumes"}, "ground_state": {"method": "r²SCAN+rVV10", "program": "dft", "energy_above_hull_meV_per_atom": 34, "magnetic_order": "none"}, "notes_on_the_results": {"notes": ["Every transition is moved up by 0.34 eV, which without the coupling would make the least direct gap 1.82 eV, as in HSE06. The coupling narrows r²SCAN's least direct gap by 0.34 eV, to 1.14 eV, which the shift makes 1.49 eV. It narrows r²SCAN's band gap by 0.34 eV, and the same change turns the 1.82 eV in HSE06 into 1.49 eV.", "Direct absorption that is under 1 per μm, but can still matter in a thick piece, begins at the least direct gap of 1.49 eV. The absorption at 589 nm is rough: near that height above the edge, a sum on this k-mesh without the coupling is up to 170% off the converged absorption. The absorption that is given below without the coupling is the converged one.", "The polarisations' onsets lie close together: their spread, from where one reaches 1 per μm to where all do, is 0.03 eV.", "Up to 8 eV, the mean ε₂, smoothed by 0.1 eV, has peaks of 3.1 at 3.0 eV, 4.6 at 4.2 eV, 4.7 at 4.8 eV and 3.2 at 6.4 eV.", "Light of 589 nm lies above the direct gap, so the index there is the real part of a complex one, which we haven't tested and which can change fast with the wavelength. The mean index rises by 0.1504 from 656 to 486 nm, for an Abbe number of 8.8, which doesn't count, since the crystal absorbs at or near those wavelengths.", "Sunlight (AM1.5G) offers 29.5 mA/cm² above the band gap of 1.49 eV, of which a film 500 nm thick on a mirror, with no reflection at its front, absorbs 21.4. With only the radiative loss of a perfect absorber with that gap, a film's efficiency would be 23.2%.", "Without the coupling, by the same functional and shift, absorption would reach 1 per μm at 2.38 eV, which is 0.56 eV above its band gap of 1.82 eV; at 589 nm the absorption would be 0.17 per μm and the index 2.22; a film's efficiency would be 13.0%."]}, "run_times": {"this_property": ["r²SCAN single point, 2 runs (6 atoms): 11 s (36 k-points) and 19 s (108 k-points) on 4 vCPUs (Intel Xeon).", "r²SCAN single point with band energies, 2 runs (6 atoms, 36 k-points): 20 s (bands at 20 k-points) and 28 s (bands at 42 k-points) on 4 vCPUs (Intel Xeon).", "HSE06 single point with band energies (6 atoms, 75 k-points, bands at 7 k-points): 36 s on 32 vCPUs (Intel Xeon).", "r²SCAN+SOC single point with band energies (6 atoms, 36 k-points, with a search for the band edges over many further k-points): 3.6 min on 16 vCPUs (Intel Xeon).", "r²SCAN+SOC single point with independent-particle optics (6 atoms, 64 k-points, 4,096-point k-mesh for the optics, 112 empty bands): 40 min on 32 vCPUs (Intel Xeon).", "r²SCAN single point with independent-particle optics (6 atoms, 64 k-points, 4,096-point k-mesh for the optics, 56 empty bands): 5.2 min on 16 vCPUs (Intel Xeon).", "r²SCAN single point with independent-particle optics (6 atoms, 64 k-points, 56 empty bands, k·p interpolation between the k-points): 5.0 min on 4 vCPUs (Intel Xeon).", "Together these used 24 vCPU-hours."]}}